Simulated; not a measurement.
{"formula": "Au3Sn2Sb2", "space_group": "C2/m", "property": "Mössbauer parameters", "of": {"nucleus": "121Sb"}, "method": {"name": "r²SCAN+rVV10", "program": "dft", "known_error": "In our tests its isomer shifts missed 16 measured ones by 0.5 mm/s on average, and its quadrupole couplings missed 83 measured ones of various elements, three of them Sb's, by 10% in the median."}, "notes": ["The parameters are for atoms at rest. Velocities are for the γ ray of 37.13 keV. The coupling is eQVzz, for the ground level's tabulated quadrupole moment Q of −543 mb (Stone, IAEA, INDC(NDS)-0833, 2021).", "The isomer shift is against InSb, from the density at the nucleus by a straight line that is fitted to the measured shifts of 16 sites. In our tests that line put InSb itself at +0.47 mm/s, and not at zero. How well it ranks similar crystals hasn't been tested.", "Spin–orbit coupling is left out, which can move the gradients at and beside Au, Sn and Sb. In our tests it moved some heavy elements' by next to nothing, and Bi's in Bi₂Se₃ by over half."], "structure": {"cell": {"a": 13.652, "b": 4.3, "c": 5.859, "beta": 94.41}, "sites": [["Au", "2a", 0, 0, 0], ["Au", "4i", 0.1841, 0, 0.7371], ["Sn", "4i", 0.1906, 0, 0.2523], ["Sb", "4i", 0.4504, 0, 0.2782]], "relaxed_in": "r²SCAN+rVV10", "starting_structure": "a calculated one from the Alexandria database"}, "values": {"sites": {"Sb": {"isomer_shift_mm_per_s": -1.69, "quadrupole_coupling_mm_per_s": -4.25, "Vzz_1e21_V_per_m2": 9.7, "asymmetry": 0.49, "Vzz_axis": "at 58° to its shortest bond (to Au)"}}}, "ground_state": {"method": "r²SCAN+rVV10", "program": "dft", "energy_above_hull_meV_per_atom": 59, "magnetic_order": "none"}, "notes_on_the_results": {"notes": ["By Löwdin's projections, Sb's valence shell holds 1.79 s and 3.39 p electrons, of which the p orbital along the axis of Vzz holds 1.00 electrons, and the two across it 1.20 each on average. These counts move charge from anions to cations, so they compare only between sites with like neighbours, and to about 0.03 electron. In our tests an imbalance of under 0.2 electron followed the gradient poorly. In a few test crystals an s electron was worth about −19 mm/s of shift, and a p electron +1.", "The remaining notes are on the crystal's structure and ground state.", "Another structure of this formula, one from Alexandria in space group C2/m too but with its atoms arranged differently, lies 29 meV per atom below the crystal."]}, "run_times": {"this_property": ["r²SCAN+rVV10 single point with electric field gradients, 2 runs (7 atoms): 20 s (1,152 k-points) and 64 s (2,520 k-points) on 16 vCPUs.", "r²SCAN+rVV10 single point (7 atoms, 540 k-points): 10 s on 16 vCPUs (AMD EPYC).", "Together these used 25 vCPU-minutes."]}}